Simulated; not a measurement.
{"formula": "MnIrSn", "space_group": "F-43m", "property": "formation and cohesive energy", "units": {"formation energy": "eV per atom", "cohesive energy": "eV per atom"}, "notes": ["These energies are for 0 K, without zero-point motion, and without spin–orbit coupling unless their method names it.", "The starting structure is a calculated one from the Open Quantum Materials Database, with 3 atoms in the primitive cell.", "Each ground state has the lowest of a few collinear magnetic orders, which needn't be the real crystal's.", "A method without structure_from relaxed the crystal itself. Its time sums all of its runs on this crystal, with any search of magnetic orders. A method with structure_from starts from that ground state, whose runs its time leaves out, and so does one with relaxed_again_from, which then relaxes the crystal by its own method. Runs on elements and free atoms, which many crystals share, are mostly left out too. Machines differ, so like runs' times can differ severalfold. K-points are counted before symmetry."], "notes_on_several_methods": [{"methods": ["r²SCAN", "r²SCAN+D3", "r²SCAN+D4", "r²SCAN, corrected for spin–orbit coupling"], "note": "r²SCAN puts grey tin, the reference for Sn, too far below white tin, so a metal's formation energy can be about 0.1 eV too high for each Sn atom."}], "calculated": {"learned potentials": [{"method": "MACE-MPA-0 (a learned potential that was trained on PBE), at its own relaxed structure and not DFT's", "program": "UPET 0.3.1; MACE 0.3.16; ASE 3.30", "values": {"formation energy": -0.087}, "vCPU_hours": 0.37, "longest_run": "The learned potentials MACE-MPA-0, PET-MAD, PET-OMat and PET-OMATPES, relaxation in each (12 atoms): 45 s on 4 vCPUs (AMD EPYC)", "time_is_shared_with": ["PET-OMATPES", "PET-OMat"]}, {"method": "PET-OMat (a learned potential that was trained on PBE), at its own relaxed structure and not DFT's", "program": "UPET 0.3.1; MACE 0.3.16; ASE 3.30", "values": {"formation energy": -0.075}, "vCPU_hours": 0.37, "longest_run": "The learned potentials MACE-MPA-0, PET-MAD, PET-OMat and PET-OMATPES, relaxation in each (12 atoms): 45 s on 4 vCPUs (AMD EPYC)", "time_is_shared_with": ["PET-OMATPES", "MACE-MPA-0"]}, {"method": "PET-OMATPES (a learned potential that was trained on r²SCAN), at its own relaxed structure and not DFT's", "program": "UPET 0.3.1; MACE 0.3.16; ASE 3.30", "notes": ["In our tests against r²SCAN, PET-OMATPES's formation energies were typically 0.05 eV too low for each Mn (with a scatter of 0.07)."], "values": {"formation energy": -0.336}, "vCPU_hours": 0.37, "longest_run": "The learned potentials MACE-MPA-0, PET-MAD, PET-OMat and PET-OMATPES, relaxation in each (12 atoms): 45 s on 4 vCPUs (AMD EPYC)", "time_is_shared_with": ["PET-OMat", "MACE-MPA-0"]}], "the local density approximation": [{"method": "LDA", "program": "our DFT code", "notes": ["Its PAW files were made for PBE, and in tests two programs' LDA formation energies typically differed by 0.01 eV per atom, and by 0.02 in oxides."], "values": {"formation energy": 0.078}, "magnetic_order": "antiferromagnetic", "vCPU_hours": 0.45, "longest_run": "Our DFT code, LDA single point (12 atoms, 216 k-points, spin-polarised, light settings): 64 s on 4 vCPUs (AMD EPYC)"}], "GGAs": [{"method": "AM05", "program": "VASP 6.6.1", "values": {"formation energy": -0.016}, "magnetic_order": "antiferromagnetic", "notes_on_the_results": {"notes": ["Its formation energy is from fcc Mn (space group Fm-3m, not its usual form), fcc Ir (space group Fm-3m) and grey Sn (space group Fd-3m)."]}}, {"method": "BLYP", "program": "our DFT code", "values": {"formation energy": -0.16}, "magnetic_order": "antiferromagnetic", "vCPU_hours": 0.5, "longest_run": "Our DFT code, BLYP single point (12 atoms, 128 k-points, spin-polarised, light settings): 48 s on 4 vCPUs (AMD EPYC)"}, {"method": "PBE", "program": "VASP 6.6.1", "values": {"formation energy": -0.104}, "magnetic_order": "antiferromagnetic"}, {"method": "PBE", "program": "our DFT code", "values": {"formation energy": -0.099}, "magnetic_order": "antiferromagnetic", "vCPU_hours": 0.41, "longest_run": "Our DFT code, PBE single point (12 atoms, 128 k-points, spin-polarised, light settings): 49 s on 4 vCPUs (AMD EPYC)"}, {"method": "PBEsol", "program": "our DFT code", "values": {"formation energy": -0.014}, "magnetic_order": "antiferromagnetic", "vCPU_hours": 0.39, "longest_run": "Our DFT code, PBEsol single point (12 atoms, 128 k-points, spin-polarised, light settings): 46 s on 4 vCPUs (AMD EPYC)", "notes_on_the_results": {"notes": ["Its formation energy is from α-Mn (space group I-43m, taken as ferrimagnetic, unlike the real metal), fcc Ir (space group Fm-3m) and white Sn (space group I4_1/amd; PBEsol puts this form 26 meV per atom lower than grey Sn)."]}}, {"method": "PBEsol", "program": "VASP 6.6.1", "values": {"formation energy": -0.014}, "magnetic_order": "antiferromagnetic", "notes_on_the_results": {"notes": ["Its formation energy is from α-Mn (space group I-43m, taken as ferrimagnetic, unlike the real metal), fcc Ir (space group Fm-3m) and white Sn (space group I4_1/amd; PBEsol puts this form 30 meV per atom lower than grey Sn)."]}}, {"method": "revPBE", "program": "our DFT code", "values": {"formation energy": -0.144}, "magnetic_order": "antiferromagnetic", "vCPU_hours": 0.31, "longest_run": "Our DFT code, revPBE single point (12 atoms, 128 k-points, spin-polarised, light settings): 47 s on 4 vCPUs (AMD EPYC)"}, {"method": "RPBE", "program": "our DFT code", "values": {"formation energy": -0.16}, "magnetic_order": "antiferromagnetic", "vCPU_hours": 0.34, "longest_run": "Our DFT code, RPBE single point (12 atoms, 128 k-points, spin-polarised, light settings): 51 s on 4 vCPUs (AMD EPYC)"}], "GGAs with dispersion forces": [{"method": "BEEF-vdW", "program": "VASP 6.6.1", "values": {"formation energy": -0.154}, "magnetic_order": "antiferromagnetic"}, {"method": "optB86b-vdW", "program": "VASP 6.6.1", "values": {"formation energy": -0.077}, "magnetic_order": "antiferromagnetic", "notes_on_the_results": {"notes": ["Its formation energy is from antiferromagnetic γ-Mn (space group I4/mmm, not its usual form), fcc Ir (space group Fm-3m) and white Sn (space group I4_1/amd; optB86b-vdW puts this form 23 meV per atom lower than grey Sn)."]}}, {"method": "optB88-vdW", "program": "VASP 6.6.1", "values": {"formation energy": -0.123}, "magnetic_order": "antiferromagnetic"}, {"method": "PBE+D3", "program": "our DFT code", "values": {"formation energy": -0.062}, "magnetic_order": "antiferromagnetic", "vCPU_hours": 0.35, "longest_run": "Our DFT code, PBE+D3 single point (12 atoms, 128 k-points, spin-polarised, light settings): 47 s on 4 vCPUs (AMD EPYC)", "notes_on_the_results": {"notes": ["Its formation energy is from antiferromagnetic γ-Mn (space group I4/mmm, not its usual form), fcc Ir (space group Fm-3m) and white Sn (space group I4_1/amd; PBE+D3 puts this form 49 meV per atom lower than grey Sn)."]}}, {"method": "rev-vdW-DF2", "program": "VASP 6.6.1", "values": {"formation energy": -0.076}, "magnetic_order": "antiferromagnetic"}, {"method": "revPBE+D3", "program": "our DFT code", "values": {"formation energy": -0.046}, "magnetic_order": "antiferromagnetic", "vCPU_hours": 0.45, "longest_run": "Our DFT code, revPBE+D3 single point (12 atoms, 128 k-points, spin-polarised, light settings): 50 s on 4 vCPUs (AMD EPYC)", "notes_on_the_results": {"notes": ["Its formation energy is from antiferromagnetic γ-Mn (space group I4/mmm, not its usual form), fcc Ir (space group Fm-3m) and white Sn (space group I4_1/amd; revPBE+D3 puts this form 96 meV per atom lower than grey Sn)."]}}, {"method": "rVV10", "program": "VASP 6.6.1", "values": {"formation energy": -0.054}, "magnetic_order": "antiferromagnetic"}, {"method": "vdW-DF-cx", "program": "VASP 6.6.1", "values": {"formation energy": -0.05}, "magnetic_order": "antiferromagnetic", "notes_on_the_results": {"notes": ["Its formation energy is from antiferromagnetic fcc Mn (space group Fm-3m, not its usual form), fcc Ir (space group Fm-3m) and white Sn (space group I4_1/amd; vdW-DF-cx puts this form 56 meV per atom lower than grey Sn)."]}}, {"method": "vdW-DF2", "program": "VASP 6.6.1", "values": {"formation energy": -0.134}, "magnetic_order": "antiferromagnetic"}, {"method": "vdW-DF3-opt2", "program": "VASP 6.6.1", "values": {"formation energy": -0.063}, "magnetic_order": "antiferromagnetic", "notes_on_the_results": {"notes": ["Its formation energy is from antiferromagnetic fcc Mn (space group Fm-3m, not its usual form), fcc Ir (space group Fm-3m) and white Sn (space group I4_1/amd; vdW-DF3-opt2 puts this form 13 meV per atom lower than grey Sn)."]}}, {"method": "BEEF-vdW, with its ensemble's spread", "program": "VASP 6.6.1", "relaxed_again_from": "r²SCAN", "magnetic_order_of_its_ground_state": "antiferromagnetic", "uncertainty_of_the_calculation": {"formation energy": 0.17}, "values": {"formation energy": -0.154}}], "meta-GGAs": [{"method": "LAK", "program": "VASP 6.6.1", "values": {"formation energy": -0.361}, "magnetic_order": "antiferromagnetic"}, {"method": "r²SCAN", "program": "our DFT code", "values": {"formation energy": -0.329, "cohesive energy": 4.87}, "magnetic_order": "antiferromagnetic", "vCPU_hours": 0.48, "longest_run": "Our DFT code, r²SCAN single point (12 atoms, 128 k-points, spin-polarised, light settings): 59 s on 4 vCPUs (AMD EPYC)"}, {"method": "r²SCAN", "program": "VASP 6.6.1", "values": {"formation energy": -0.328, "cohesive energy": 4.84}, "magnetic_order": "antiferromagnetic"}, {"method": "r²SCAN", "program": "ABINIT 10.8.3", "values": {"formation energy": -0.336}, "magnetic_order": "antiferromagnetic"}, {"method": "r²SCAN+D3", "program": "our DFT code", "values": {"formation energy": -0.32}, "magnetic_order": "antiferromagnetic", "vCPU_hours": 0.51, "longest_run": "Our DFT code, r²SCAN+D3 single point (12 atoms, 128 k-points, spin-polarised, light settings): 62 s on 4 vCPUs (AMD EPYC)"}, {"method": "r²SCAN+D4", "program": "our DFT code", "values": {"formation energy": -0.324}, "magnetic_order": "antiferromagnetic", "vCPU_hours": 0.56, "longest_run": "Our DFT code, r²SCAN+D4 single point (12 atoms, 128 k-points, spin-polarised, light settings): 62 s on 4 vCPUs (AMD EPYC)"}, {"method": "r²SCAN+rVV10", "program": "our DFT code", "values": {"formation energy": -0.315, "cohesive energy": 5.16}, "magnetic_order": "antiferromagnetic", "vCPU_hours": 0.51, "longest_run": "Our DFT code, r²SCAN+rVV10 single point (12 atoms, 128 k-points, spin-polarised, light settings): 20 s on 16 vCPUs (Intel Xeon)", "notes_on_the_results": {"notes": ["Its formation energy is from antiferromagnetic δ-Mn (space group Im-3m, lower in r²SCAN+rVV10 than its usual form), fcc Ir (space group Fm-3m) and grey Sn (space group Fd-3m)."]}}, {"method": "SCAN", "program": "VASP 6.6.1", "values": {"formation energy": -0.314}, "magnetic_order": "antiferromagnetic"}, {"method": "r²SCAN+rVV10, corrected for spin–orbit coupling", "program": "our DFT code", "structure_from": "r²SCAN+rVV10", "spin_orbit_shift_from": {"formation energy": "r²SCAN+rVV10+SOC in our DFT code", "cohesive energy": "r²SCAN+rVV10+SOC in our DFT code"}, "values": {"formation energy": -0.3}, "vCPU_hours": 0.63, "longest_run": "Our DFT code, r²SCAN+rVV10+SOC single point with density of states (6 atoms, 196 k-points, 1,568-point k-mesh for the density of states): 2.4 min on 16 vCPUs (Intel Xeon)", "notes_on_the_results": {"notes": ["Its formation energy is from antiferromagnetic δ-Mn (space group Im-3m, lower in r²SCAN+rVV10 than its usual form), fcc Ir (space group Fm-3m) and grey Sn (space group Fd-3m)."]}}, {"method": "r²SCAN, corrected for spin–orbit coupling", "program": "our DFT code", "structure_from": "r²SCAN", "spin_orbit_shift_from": {"formation energy": "r²SCAN+SOC in our DFT code", "cohesive energy": "r²SCAN+SOC in our DFT code"}, "values": {"formation energy": -0.314}, "vCPU_hours": 0.64, "longest_run": "Our DFT code, r²SCAN+SOC single point with density of states (6 atoms, 196 k-points, 1,568-point k-mesh for the density of states): 2.4 min on 16 vCPUs (Intel Xeon)"}], "hybrid functionals": [{"method": "B3LYP", "program": "our DFT code", "values": {"formation energy": -0.407}, "magnetic_order": "antiferromagnetic", "vCPU_hours": 9.6, "longest_run": "Our DFT code, B3LYP relaxation (6 atoms, 256 k-points, spin-polarised, 8 steps): 15 min on 16 vCPUs (AMD EPYC)"}, {"method": "HSE06", "program": "our DFT code", "values": {"formation energy": -0.357}, "magnetic_order": "antiferromagnetic", "vCPU_hours": 6.3, "longest_run": "Our DFT code, HSE06 relaxation (6 atoms, 256 k-points, spin-polarised, 5 steps): 10 min on 16 vCPUs (Intel Xeon)"}, {"method": "HSEsol", "program": "our DFT code", "values": {"formation energy": -0.354}, "magnetic_order": "antiferromagnetic", "vCPU_hours": 5.4, "longest_run": "Our DFT code, HSEsol relaxation (6 atoms, 256 k-points, spin-polarised, 4 steps): 10 min on 16 vCPUs (Intel Xeon)"}, {"method": "PBE0", "program": "our DFT code", "values": {"formation energy": -0.364}, "magnetic_order": "antiferromagnetic", "vCPU_hours": 6.8, "longest_run": "Our DFT code, PBE0 relaxation (6 atoms, 256 k-points, spin-polarised, 7 steps): 13 min on 16 vCPUs (AMD EPYC)"}, {"method": "r²SCAN0", "program": "our DFT code", "values": {"formation energy": -0.429}, "magnetic_order": "antiferromagnetic", "vCPU_hours": 8.2, "longest_run": "Our DFT code, r²SCAN0 relaxation (6 atoms, 256 k-points, spin-polarised, 6 steps): 11 min on 16 vCPUs (AMD EPYC)"}, {"method": "r²SCANh", "program": "our DFT code", "values": {"formation energy": -0.38}, "magnetic_order": "antiferromagnetic", "vCPU_hours": 5.7, "longest_run": "Our DFT code, r²SCANh relaxation (6 atoms, 256 k-points, spin-polarised, 4 steps): 8.7 min on 16 vCPUs (Intel Xeon)"}, {"method": "HSE06, corrected for spin–orbit coupling", "program": "our DFT code", "structure_from": "HSE06", "spin_orbit_shift_from": {"formation energy": "r²SCAN+SOC in our DFT code"}, "values": {"formation energy": -0.342}, "vCPU_hours": 0.37, "longest_run": "Our DFT code, r²SCAN+SOC single point with density of states (6 atoms, 196 k-points, 1,568-point k-mesh for the density of states): 84 s on 16 vCPUs (AMD EPYC)"}], "the RPA": [{"method": "RPA", "program": "VASP 6.6.1", "structure_from": "r²SCAN", "magnetic_order_of_its_ground_state": "antiferromagnetic", "qualified_as": {"formation energy": "from α-Mn and white Sn"}, "uncertainty_of_the_calculation": {"formation energy": 0.04, "cohesive energy": 0.11}, "notes": ["In our two tests on magnetic alloys the RPA was no surer than r²SCAN.", "The RPA's orbitals, r²SCAN's and not PBEsol's, were chosen here partly because they matched measured energies and volumes slightly better, in tests that may have included this crystal."], "values": {"formation energy": -0.28, "cohesive energy": 4.61}}]}, "without_a_value": [{"methods": ["PBE+U in our DFT code"], "why": "Our set-up doesn't run it: PBE+U's Hubbard U and elements' energies were fitted to oxides, and don't hold in an alloy."}, {"methods": ["revTPSS in VASP"], "why": "Our set-up doesn't run it."}, {"methods": ["r²SCAN-L in VASP"], "why": "Our set-up doesn't run it."}, {"methods": ["OFR2 in VASP"], "why": "It gave no result. The electrons did not reach self-consistency."}, {"methods": ["AFQMC on cohesion, on r²SCAN in our DFT code"], "why": "Our set-up doesn't run it: As it's set up here, AFQMC walks closed shells at one k-point, so it takes only an insulator without moments, and this crystal isn't one."}, {"methods": ["diffusion Monte Carlo on cohesion, on r²SCAN in our DFT code"], "why": "Our set-up doesn't run it: As it's set up here, diffusion Monte Carlo takes only an insulator without moments, and this crystal isn't one."}], "notes_on_the_results": {"notes_on_several_methods": [{"methods": ["BLYP", "PBE", "revPBE", "RPBE", "BEEF-vdW"], "note": "Its formation energy is from α-Mn (space group I-43m, taken as ferrimagnetic, unlike the real metal), fcc Ir (space group Fm-3m) and grey Sn (space group Fd-3m)."}, {"methods": ["optB88-vdW", "rev-vdW-DF2", "rVV10", "vdW-DF2"], "note": "Its formation energy is from antiferromagnetic γ-Mn (space group I4/mmm, not its usual form), fcc Ir (space group Fm-3m) and grey Sn (space group Fd-3m)."}, {"methods": ["LAK", "r²SCAN+D3", "r²SCAN+D4", "SCAN", "B3LYP", "HSE06", "HSEsol", "PBE0", "r²SCAN0", "r²SCANh", "HSE06, corrected for spin–orbit coupling"], "note": "Its formation energy is from antiferromagnetic δ-Mn (space group Im-3m, not its usual form), fcc Ir (space group Fm-3m) and grey Sn (space group Fd-3m)."}, {"methods": ["r²SCAN", "r²SCAN, corrected for spin–orbit coupling"], "note": "Its formation energy is from antiferromagnetic δ-Mn (space group Im-3m, lower in r²SCAN than its usual form), fcc Ir (space group Fm-3m) and grey Sn (space group Fd-3m)."}]}}